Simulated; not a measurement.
{"formula": "Cu2GaSe2S", "space_group": "Cc", "property": "relaxed structure and formation energy", "method": {"name": "r²SCAN", "program": "dft", "known_error": "On compounds other than oxides and halides in our tests, it missed measured formation enthalpies by 0.06 eV per atom and volumes by 1.6% on average. Its competing phases and elements may have used any of our builds. Put on one zero, their energies agreed within 0.13 meV per atom in nine of ten, but about one magnetic run in fifty ended in another state."}, "notes": ["A learned potential took the relaxation's first steps, and DFT finished it. No distortion of lower symmetry was looked for, except any that an order of spins or orbitals brings, so the crystal may be unstable against one.", "The hull is built from a list of measured and predicted phases of these elements, in the same method. Most of those were relaxed by a learned potential and then loosely by DFT, which in a few left the potential's cell as it was.", "In our tests the cohesive energies of 22 transition metals missed by 0.4 eV per atom on average, and a compound carries its elements' errors in proportion.", "The states at the Fermi level are averaged over about 0.1 eV.", "A label such as Cu1 counts that element's sites, in the structure's order.", "The formation energy is relative to fcc Cu, α-Ga, trigonal Se and orthorhombic S₈.", "Our list of phases has no other structure of this formula, so none was compared."], "structure": {"cell": {"a": 6.703, "b": 11.556, "c": 6.662, "beta": 110.13}, "sites": [["Cu", "4a", 0, 0.0747, 0], ["Cu", "4a", 0.017, 0.2398, 0.5215], ["Ga", "4a", 0.0344, 0.4133, 0.0265], ["Se", "4a", 0.388, 0.0853, 0.1368], ["Se", "4a", 0.3929, 0.2557, 0.6416], ["S", "4a", 0.3959, 0.4179, 0.141]], "relaxed_in": "r²SCAN", "before_relaxation": {"source": "a calculated one from the Open Quantum Materials Database", "space_group": "Cc", "cell": {"a": 6.757, "b": 11.678, "c": 6.719, "beta": 109.91}, "sites": [["Cu", "4a", 0, 0.0753, 0], ["Cu", "4a", 0.015, 0.2411, 0.519], ["Ga", "4a", 0.0379, 0.4137, 0.0262], ["Se", "4a", 0.3872, 0.0854, 0.1358], ["Se", "4a", 0.3916, 0.2553, 0.6398], ["S", "4a", 0.3997, 0.4177, 0.1415]]}}, "values": {"formation_energy_eV_per_atom": -0.504, "energy_above_hull_meV_per_atom": 0, "cohesive_energy_eV_per_atom": 3.61, "band_gap_eV": 0.0, "states_at_fermi_level_per_eV_per_atom": 0.5, "unenhanced_sommerfeld_coefficient_mJ_per_K2_per_mol_of_atoms": 1.18, "density_g_per_cm3": 5.3, "volume_Å3_per_atom": 20.19, "magnetic_order": "none", "dimensions_of_bonding": 3, "is_polar": true, "nearest_neighbours_Å": {"Cu–S": 2.25, "Ga–S": 2.28, "Cu–Se": 2.37}, "neighbours": {"Cu1": "2 S at 2.25 and 2.26 Å and 2 Se at 2.39 and 2.45 Å [CuS₂Se₂ tetrahedron, angles 104 to 116°]", "Cu2": "1 S at 2.25 Å and 3 Se (1 at 2.37, 1 at 2.38 and 1 at 2.42 Å) [CuSSe₃ tetrahedron, angles 106 to 114°]", "Ga": "1 S at 2.28 Å and 3 Se (1 at 2.41 and 2 at 2.44 Å) [GaSSe₃ tetrahedron, angles 105 to 114°]", "Se1": "2 Cu at 2.42 and 2.45 Å and 2 Ga at 2.44 Å", "Se2": "3 Cu (1 at 2.37, 1 at 2.38 and 1 at 2.39 Å) and 1 Ga at 2.41 Å", "S": "3 Cu (2 at 2.25 and 1 at 2.26 Å) and 1 Ga at 2.28 Å"}, "shortest_distances_of_other_pairs_Å": {"Cu–Ga": 3.6, "Cu–Cu": 3.64, "Ga–Ga": 3.89}, "lowest_mixture_of_other_formulas": [{"formula": "Cu2GaSe3", "space_group": "Cc", "share_of_atoms": 0.667, "formation_energy_eV_per_atom": -0.463, "structure_is_from": "OQMD"}, {"formula": "Cu2GaS3", "space_group": "Cc", "share_of_atoms": 0.333, "formation_energy_eV_per_atom": -0.585, "structure_is_from": "Alexandria"}], "energy_above_that_mixture_meV_per_atom": 0}, "notes_on_the_results": {"notes": ["Through its 2 Se and 2 S, Cu1 shares corners with 7 Cu (Cu–S/Se–Cu 108 to 113°) and 5 Ga. Through its 3 Se and 1 S, Cu2 shares corners with 7 Cu (Cu–S/Se–Cu 108 to 113°) and 5 Ga. Through its 3 Se and 1 S, Ga shares corners with 10 Cu and 2 Ga (Ga–Se–Ga 106°).", "The relaxed crystal is itself among the listed phases, one from OQMD.", "No lower state came from starting with parallel or opposed spins."]}, "run_times": {"relaxation_and_ground_state": ["The learned potential PET-MAD, first guess at the structure, which DFT may not use (12 atoms): 11 s on 4 vCPUs (AMD EPYC).", "r²SCAN single point, 3 runs (12 atoms): from 29 s (135 k-points, light settings) to 40 s (160 k-points, light settings) on 4 vCPUs (AMD EPYC), summing to 1.8 min.", "r²SCAN single point, 9 runs: from 20 s (12 atoms, 135 k-points, spin-polarised, light settings) to 41 s (24 atoms, 80 k-points, spin-polarised, light settings) on 16 vCPUs (AMD EPYC), summing to 4.0 min.", "r²SCAN relaxation (12 atoms, 180 k-points, 4 steps): 24 s on 16 vCPUs (AMD EPYC).", "r²SCAN single point with band energies (12 atoms, 192 k-points, bands at 282 k-points): 51 s on 16 vCPUs (AMD EPYC).", "Together these used 91 vCPU-minutes."]}}